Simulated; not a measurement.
{"formula": "CdGa4As4Se", "space_group": "R3m", "property": "barrier to an ion's migration", "of": {"ion": "Cd", "charge": 2, "mechanism": "vacancy", "path": "the easiest"}, "method": {"name": "r²SCAN in a supercell, on paths from nudged elastic bands in the learned potential PET-MAD", "program": "The DFT code, with UPET 0.3.1 and ASE 3.30 for the paths", "known_error": "For doubly charged ions in crystals without moments we have compared only four barriers with measurements, which plain r²SCAN missed by 0.1 to 0.3 eV, three of them too low."}, "notes": ["The barrier is the least energy, above the lowest form of one isolated vacancy, at which the hops that were found join into an endless path. The energy to make the vacancy, its binding to other defects, and zero-point motion are left out.", "The supercell has 70 atoms and repeats every 10.7 Å, with the crystal's lattice held. The vacancy is made by removing Cd²⁺, against a uniform background charge, so no polaron goes with it.", "The potential's own figures, the neighbours at the saddle and the size corrections come from structures that the learned potential PET-MAD relaxed and DFT didn't. The potential was trained on r²SCAN, and has no notion of charge.", "Each energy has its own size correction, for the strain between the defect and its periodic copies, which the potential finds in a cell of 280 atoms. By a sum over point charges, the charge's interaction with its copies makes the barrier too high by about 1.1 eV divided by the static permittivity, which wasn't calculated.", "The search follows a limited number of forms and hops, and can miss a lower path.", "Fixed settings of the search for hops, unless a run says otherwise: BFGS relaxes the defect's forms to 0.015 eV/Å or for 150 steps, whichever comes first. Each hop is first relaxed halfway along, in up to 5 of the roomiest ways past the atoms in between. Only hops that may bear on a barrier, and a few more, get a band, by one of those ways. Another way gets one only if its middle lies below that band's top, so a lower way can be missed. A band starts with 5 to 9 images between its ends, and has springs of 1 eV/Å² and the improved tangent. FIRE moves it to 0.3 eV/Å or for 25 steps, and then, with its top image climbing and looser limits for the others, to 0.04 eV/Å or for 80 steps. A band that passes a resting place is split there. A top image that hasn't settled is then moved on its own, by BFGS. A hop is given up if its ends relax to other places, if over 0.12 eV/Å is left on its top image, or if an atom jumps over 2.2 Å between images. In a larger cell BFGS relaxes each form and saddle to 0.01 eV/Å or for 110 steps, with a saddle kept from moving along its unstable mode, or along its band if none is found. It counts as lost there if its fastest atom's distance to one of its 4 nearest neighbours changes by over 0.3 Å. Any band still running 120 minutes into the search is stopped, and so is any relaxation at 180 minutes.", "Fixed settings of the denser bands in PET-MAD: up to 12 hops that still have no saddle, and may decide the easiest path or the barrier that was asked for, get such bands from two starts, and keep the lower. Those have 7 to 35 images between their ends, whatever number the run has set, and springs of 5 eV/Å². FIRE moves them whole for up to 250 steps, and only then do their top images climb, by BFGS. They are given up 220 minutes into the search, and in this potential the search's other two limits on time are 180 minutes longer than usual.", "Fixed settings of DFT's correction of a hop: it takes up to 10 quasi-Newton steps, which start from the potential's force constants and move no atom over 0.2 Å. They end once the next is predicted to change the energy by under 0.02 eV, or 0.06 after the last that is allowed, and that change is added. A saddle whose first forces reach 0.15 eV/Å (rms) is also tested by a step off it, if any step is left."], "caution": "Some of these results are doubtful; see the notes after them.", "values": {"barrier_eV": 0.8, "path_crosses_the_crystal": "in the ab plane", "hops_calculated_in_DFT": [{"between": "two Cd sites", "length_Å": 4.04, "direction": "along a", "saddle_above_the_lowest_form_eV": 0.8}], "neighbours_of_the_moving_ion": {"at_the_limiting_saddle": "1 Se at 2.52 Å and 2 As at 2.80 Å", "nearest_other_atom_there": "Se at 3.05 Å", "nearest_Se_there_had_they_not_moved": "2.29 Å", "nearest_Se_when_it_is_on_its_lattice_site": "3 at 2.64 Å"}, "size_correction_in_the_barrier_eV": -0.14, "by_the_learned_potential_alone": {"barrier_eV": 0.89, "energies_along_the_limiting_hop_without_size_correction_eV": [0.0, 0.17, 0.55, 0.88, 1.03, 0.91, 0.57, 0.15, 0.0], "limiting_hop_bows_by_Å": 0.7}}, "structure": {"cell": {"a": 4.042, "c": 50.452}, "sites": [["Cd", "3a", 0, 0, 0], ["Ga", "3a", 0, 0, 0.1964], ["Ga", "3a", 0, 0, 0.4004], ["Ga", "3a", 0, 0, 0.5941], ["Ga", "3a", 0, 0, 0.7984], ["As", "3a", 0, 0, 0.0513], ["As", "3a", 0, 0, 0.2453], ["As", "3a", 0, 0, 0.4493], ["As", "3a", 0, 0, 0.8473], ["Se", "3a", 0, 0, 0.6422]], "relaxed_in": "r²SCAN", "starting_structure": "a calculated one from the Materials Project"}, "ground_state": {"method": "r²SCAN", "program": "dft", "energy_above_hull_meV_per_atom": 24, "magnetic_order": "none"}, "notes_on_the_results": {"notes": ["For the vacancy and the saddle, DFT's energy is that of a structure which the potential relaxed and DFT didn't, since DFT's forces on it were already small.", "On the potential's vacancy and saddle, r²SCAN found forces of 0.06 eV/Å (rms), for which the change from relaxing, under 0.02 eV, was only estimated.", "No barrier is given for all three directions, since Cd's sites don't join up in all three directions by hops of up to 6.3 Å, the longest that the search follows.", "In the supercell the potential has 1.03 eV for the saddle that limits its own easiest path, and on the same structures, with no atom moved, a second potential, PET-OMat, has 0.93 eV.", "The remaining notes are on the crystal's structure and ground state.", "At its size, the gap in r²SCAN is typically 20 to 40% too narrow, by our tests, and can be under half the real one."]}, "run_times": {"this_property": ["The learned potential PET-MAD, relaxations and nudged elastic bands for a vacancy's hops, then single points of the smaller cell in PET-OMat (69 atoms, at least 1 path, minima and saddles relaxed again with 279 atoms): 2.5 min on 16 vCPUs (AMD EPYC).", "The learned potential PET-MAD, finite-difference Hessian to precondition DFT's steps, 2 runs (69 atoms): 37 to 96 s each on 4 vCPUs.", "r²SCAN single point (69 atoms, 4 k-points, charged cell): 38 s on 4 vCPUs (AMD EPYC).", "r²SCAN single point (69 atoms, 4 k-points, charged cell): 26 s on 16 vCPUs (AMD EPYC).", "Together these used 58 vCPU-minutes."]}}